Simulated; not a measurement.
{"series": "A molecule breaks one of a surface atom's bonds (the etchant: Cl₂; the proton's relay: none; the surface: Si(100)-(2×1), with one Cl on each dimer atom; the site: 1; the atom's end groups: Cl; the atom's bonds to the solid: 3; the kind of bond: one to the solid)", "what_changes": "the atom's replaced neighbours, and where an atom has unlike bonds the one that breaks", "about": "These values are gathered from the members' own records, and the series may have further members that aren't given here. A pair of members is compared in the methods that have both. The methods disagree on it if two put it in opposite orders, each by more than any stated margin, and it's otherwise too close to tell if one is within that margin. Signs are counted likewise. A percentage is null where the mean size is within the margin. Agreement between methods doesn't show that they're right.", "quantities": [{"quantity": "the adsorption energy, in eV", "methods_and_checks": ["Plane-wave PAW DFT on slabs in the DFT code, with no zero-point terms. A learned potential proposed the structures, r²SCAN+rVV10 converged them, and any other method is a single point on those. Where 17 saddles from the same search were set against experiments, mostly for small molecules on silicon and metals, r²SCAN+rVV10's energy from the gas was off by 0.38 eV on average (70% of their mean size), and too low in 16. Against seven measured activation energies of eliminations from silanes, halodisilanes and germanes in the gas, r²SCAN+rVV10 with zero-point terms was off by 0.18 eV on average (8%), and missed our mark on the changes between like reactions (0.28 eV off, or about 100% of their mean size). On those molecules ωB97M-V (7%) and CCSD(T) (5%) met our marks. The highest step of one atom's removal didn't predict the measured activation energies of eight whole etches of Si and SiO₂, and missed our mark. Three of those, all by halogens or their atoms, had a stage for which no path to a stable product was found, and the other five were off by 0.8 eV on average (about 80%). RPBE has no dispersion term, so can put a state that dispersion binds, as it does a large adsorbed molecule, far too high. The methods' agreement is therefore also counted without it."], "members": [{"member": "1 Ge, bond to *SiCl (a dimer bond)", "note": "Its own record lists a doubt. A search for the etchant's first reaction there has a record of its own.", "r²SCAN+rVV10": -0.18, "HSE06-D3(BJ)": -0.19, "rev-vdW-DF2": -0.16, "RPBE": 0.13, "ωB97M-V": -0.17}, {"member": "2 Ge, bond to *SiCl (a dimer bond)", "note": "Its own record lists a doubt. A search for the etchant's first reaction there has a record of its own.", "r²SCAN+rVV10": -0.18, "HSE06-D3(BJ)": -0.19, "rev-vdW-DF2": -0.16, "RPBE": 0.11, "ωB97M-V": -0.17}, {"member": "3 Ge, bond to *GeCl (a dimer bond)", "note": "Its own record lists a doubt. A search for the etchant's first reaction there has a record of its own.", "r²SCAN+rVV10": -0.21, "HSE06-D3(BJ)": -0.21, "rev-vdW-DF2": -0.19, "RPBE": 0.12, "ωB97M-V": -0.19}, {"member": "none, bond to *Si (a back bond)", "note": "Its own record lists a doubt. A search for the etchant's first reaction there has a record of its own.", "r²SCAN+rVV10": -0.18, "HSE06-D3(BJ)": -0.19, "rev-vdW-DF2": -0.16, "RPBE": 0.12, "ωB97M-V": -0.17}, {"member": "none, bond to *SiCl (a dimer bond)", "note": "Its own record lists a doubt. A search for the etchant's first reaction there has a record of its own.", "r²SCAN+rVV10": -0.18, "HSE06-D3(BJ)": -0.19, "rev-vdW-DF2": -0.16, "RPBE": 0.12, "ωB97M-V": -0.17}], "agreement": {"margin": 0.03, "all methods but RPBE": {"on_each_member's_sign": {"agree": 5, "disagree": 0}, "on_each_pair's_order": {"agree": 0, "disagree": 0, "too_close_to_tell": 10}}, "all methods": {"on_each_member's_sign": {"agree": 0, "disagree": 5}, "on_each_pair's_order": {"agree": 0, "disagree": 0, "too_close_to_tell": 10}}, "HSE06-D3(BJ) against r²SCAN+rVV10": {"on_each_member's_sign": {"agree": 5, "disagree": 0}, "on_each_pair's_order": {"agree": 0, "disagree": 0, "too_close_to_tell": 10}, "mean_difference": -0.008, "mean_absolute_difference_as_percent_of_the_mean_size": 4.3, "mean_absolute_difference_in_changes_between_members_as_percent_of_their_mean_size": null}, "rev-vdW-DF2 against r²SCAN+rVV10": {"on_each_member's_sign": {"agree": 5, "disagree": 0}, "on_each_pair's_order": {"agree": 0, "disagree": 0, "too_close_to_tell": 10}, "mean_difference": 0.02, "mean_absolute_difference_as_percent_of_the_mean_size": 10.8, "mean_absolute_difference_in_changes_between_members_as_percent_of_their_mean_size": null}, "ωB97M-V against r²SCAN+rVV10": {"on_each_member's_sign": {"agree": 5, "disagree": 0}, "on_each_pair's_order": {"agree": 0, "disagree": 0, "too_close_to_tell": 10}, "mean_difference": 0.012, "mean_absolute_difference_as_percent_of_the_mean_size": 6.5, "mean_absolute_difference_in_changes_between_members_as_percent_of_their_mean_size": null}, "RPBE against r²SCAN+rVV10": {"on_each_member's_sign": {"agree": 0, "disagree": 5}, "on_each_pair's_order": {"agree": 0, "disagree": 0, "too_close_to_tell": 10}, "mean_difference": 0.306, "mean_absolute_difference_as_percent_of_the_mean_size": 164.5, "mean_absolute_difference_in_changes_between_members_as_percent_of_their_mean_size": null}}}, {"quantity": "the reaction energy, in eV", "methods_and_checks": ["Plane-wave PAW DFT on slabs in the DFT code, with no zero-point terms. A learned potential proposed the structures, r²SCAN+rVV10 converged them, and any other method is a single point on those. Where 17 saddles from the same search were set against experiments, mostly for small molecules on silicon and metals, r²SCAN+rVV10's energy from the gas was off by 0.38 eV on average (70% of their mean size), and too low in 16. Against seven measured activation energies of eliminations from silanes, halodisilanes and germanes in the gas, r²SCAN+rVV10 with zero-point terms was off by 0.18 eV on average (8%), and missed our mark on the changes between like reactions (0.28 eV off, or about 100% of their mean size). On those molecules ωB97M-V (7%) and CCSD(T) (5%) met our marks. The highest step of one atom's removal didn't predict the measured activation energies of eight whole etches of Si and SiO₂, and missed our mark. Three of those, all by halogens or their atoms, had a stage for which no path to a stable product was found, and the other five were off by 0.8 eV on average (about 80%). RPBE has no dispersion term, so can put a state that dispersion binds, as it does a large adsorbed molecule, far too high. The methods' agreement is therefore also counted without it."], "members": [{"member": "1 Ge, bond to *SiCl (a dimer bond)", "note": "Its own record lists a doubt. A search for the etchant's first reaction there has a record of its own.", "r²SCAN+rVV10": -1.66, "HSE06-D3(BJ)": -1.58, "rev-vdW-DF2": -1.48, "RPBE": -0.01, "ωB97M-V": -1.85}, {"member": "2 Ge, bond to *SiCl (a dimer bond)", "note": "Its own record lists a doubt. A search for the etchant's first reaction there has a record of its own.", "r²SCAN+rVV10": -1.65, "HSE06-D3(BJ)": -1.56, "rev-vdW-DF2": -1.47, "RPBE": -0.02, "ωB97M-V": -1.83}, {"member": "3 Ge, bond to *GeCl (a dimer bond)", "note": "Its own record lists a doubt. A search for the etchant's first reaction there has a record of its own. It's to the lowest product found. The first search's product gives -1.40 eV in r²SCAN+rVV10. In the lowest product Cl82 bridges Si49 and Ge52, which the equation doesn't show. r²SCAN+rVV10 chose that product, and in ωB97M-V the record's other one is lower. In the lowest product one of the etchant's atoms bridges two others.", "r²SCAN+rVV10": -1.47, "HSE06-D3(BJ)": -1.34, "rev-vdW-DF2": -1.33, "RPBE": 0.01, "ωB97M-V": -1.45}, {"member": "none, bond to *Si (a back bond)", "note": "Its own record lists a doubt. A search for the etchant's first reaction there has a record of its own.", "r²SCAN+rVV10": -1.58, "HSE06-D3(BJ)": -1.46, "rev-vdW-DF2": -1.42, "RPBE": -0.05, "ωB97M-V": -1.74}, {"member": "none, bond to *SiCl (a dimer bond)", "note": "Its own record lists a doubt. A search for the etchant's first reaction there has a record of its own.", "r²SCAN+rVV10": -1.62, "HSE06-D3(BJ)": -1.54, "rev-vdW-DF2": -1.43, "RPBE": 0.04, "ωB97M-V": -1.82}], "agreement": {"margin": 0.03, "all methods but RPBE": {"on_each_member's_sign": {"agree": 5, "disagree": 0}, "on_each_pair's_order": {"agree": 6, "disagree": 0, "too_close_to_tell": 4}}, "all methods": {"on_each_member's_sign": {"agree": 1, "disagree": 1, "too_close_to_tell": 3}, "on_each_pair's_order": {"agree": 1, "disagree": 2, "too_close_to_tell": 7}}, "HSE06-D3(BJ) against r²SCAN+rVV10": {"on_each_member's_sign": {"agree": 5, "disagree": 0}, "on_each_pair's_order": {"agree": 8, "disagree": 0, "too_close_to_tell": 2}, "mean_difference": 0.1, "mean_absolute_difference_as_percent_of_the_mean_size": 6.3, "mean_absolute_difference_in_changes_between_members_as_percent_of_their_mean_size": 31.1}, "rev-vdW-DF2 against r²SCAN+rVV10": {"on_each_member's_sign": {"agree": 5, "disagree": 0}, "on_each_pair's_order": {"agree": 7, "disagree": 0, "too_close_to_tell": 3}, "mean_difference": 0.17, "mean_absolute_difference_as_percent_of_the_mean_size": 10.7, "mean_absolute_difference_in_changes_between_members_as_percent_of_their_mean_size": 26.7}, "ωB97M-V against r²SCAN+rVV10": {"on_each_member's_sign": {"agree": 5, "disagree": 0}, "on_each_pair's_order": {"agree": 7, "disagree": 0, "too_close_to_tell": 3}, "mean_difference": -0.142, "mean_absolute_difference_as_percent_of_the_mean_size": 9.4, "mean_absolute_difference_in_changes_between_members_as_percent_of_their_mean_size": 104.4}, "RPBE against r²SCAN+rVV10": {"on_each_member's_sign": {"agree": 1, "disagree": 1, "too_close_to_tell": 3}, "on_each_pair's_order": {"agree": 2, "disagree": 2, "too_close_to_tell": 6}, "mean_difference": 1.59, "mean_absolute_difference_as_percent_of_the_mean_size": 99.6, "mean_absolute_difference_in_changes_between_members_as_percent_of_their_mean_size": 106.7}}}]}